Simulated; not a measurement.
{"formula": "Fr2AgSbBr6", "space_group": "Fm-3m", "property": "relaxed structure and formation energy", "method": {"name": "r²SCAN+rVV10", "program": "dft", "known_error": "On compounds with a large volume per atom in our tests, it missed measured formation enthalpies by 0.06 eV per atom and volumes by 1.7% on average."}, "notes": ["A learned potential took the relaxation's first steps, and DFT finished it. No distortion of lower symmetry was looked for, except any that an order of spins or orbitals brings, so the crystal may be unstable against one.", "The values with spin–orbit coupling rest on a further run, with no atom moved. All the others leave it out.", "The hull is built from a list of measured and predicted phases of these elements, in the same method. Most of those were relaxed by a learned potential and then loosely by DFT, which in a few left the potential's cell as it was.", "Our list of phases has no other structure of this formula, so none was compared.", "Nearly all the compounds of Fr from which the hull is built are copies of like elements' compounds, so a missing competing phase is likelier than usual.", "Francium has no stable isotope, so this crystal is radioactive.", "r²SCAN+rVV10 puts Cu's and Ag's filled d levels too high, so such a compound's gap is typically 1 to 2 eV too narrow, and can close."], "structure": {"cell": {"a": 11.17}, "sites": [["Fr", "8c", 0.25, 0.25, 0.25], ["Ag", "4a", 0, 0, 0], ["Sb", "4b", 0.5, 0.5, 0.5], ["Br", "24e", 0.2498, 0, 0]], "relaxed_in": "r²SCAN+rVV10", "before_relaxation": {"source": "a guess, made by putting other elements into another crystal's structure, with its cell estimated from like compounds, by learned potentials and a fit to DFT's volumes", "space_group": "Fm-3m", "cell": {"a": 11.342}, "sites": [["Fr", "8c", 0.25, 0.25, 0.25], ["Ag", "4a", 0, 0, 0], ["Sb", "4b", 0.5, 0.5, 0.5], ["Br", "24e", 0.2501, 0, 0]]}}, "values": {"formation_energy_eV_per_atom": -1.227, "energy_above_hull_meV_per_atom": 0, "band_gap_eV": 1.06, "gap_is_direct": false, "least_direct_gap_eV": 2.19, "density_g_per_cm3": 5.51, "volume_Å3_per_atom": 34.84, "magnetic_order": "none", "formation_energy_with_spin_orbit_eV_per_atom": -1.22, "band_gap_with_spin_orbit_eV": 1.03, "least_direct_gap_with_spin_orbit_eV": 2.14, "dimensions_of_bonding": 3, "is_polar": false, "nearest_neighbours_Å": {"Ag–Br": 2.79, "Sb–Br": 2.79, "Fr–Br": 3.95}, "neighbours": {"Fr": "12 Br at 3.95 Å [FrBr₁₂ cuboctahedron]", "Ag": "6 Br at 2.79 Å [AgBr₆ octahedron]", "Sb": "6 Br at 2.79 Å [SbBr₆ octahedron]", "Br": "1 Ag at 2.79 Å, 1 Sb at 2.79 Å (Ag–Br–Sb 180°) and 4 Fr at 3.95 Å"}, "lowest_mixture_of_other_formulas": [{"formula": "Fr3Sb2Br9", "space_group": "P-3m1", "share_of_atoms": 0.7, "formation_energy_eV_per_atom": -1.33, "structure_is_by_analogy": true}, {"formula": "FrAgBr2", "space_group": "Cmcm", "share_of_atoms": 0.2, "formation_energy_eV_per_atom": -1.225, "structure_is_by_analogy": true}, {"formula": "AgBr", "space_group": "Fm-3m", "share_of_atoms": 0.1, "formation_energy_eV_per_atom": -0.436, "structure_is_from": "the Materials Project"}], "energy_above_that_mixture_meV_per_atom": -7}, "notes_on_the_results": {"notes": ["Through its 6 Br, Ag shares corners with 6 Sb. Through its 6 Br, Sb shares corners with 6 Ag. That count leaves out Fr.", "The formation energy is relative to bcc Fr (a calculated form, as the solid has never been made), fcc Ag, rhombohedral Sb and solid Br₂.", "The relaxed crystal is itself among the listed phases, one built by analogy with a form of Cs₂AgSbBr₆.", "No moments survive from a start with parallel spins.", "The band gap is indirect, from X to L. The least direct gap lies at a point near k = (0.75, 0.5, 0.25). Here k is in the reciprocal axes of the conventional cell."]}, "run_times": {"relaxation_and_ground_state": ["The learned potential PET-MAD, first guess at the structure, which DFT may not use (10 atoms): 12 s on 4 vCPUs (AMD EPYC).", "r²SCAN+rVV10 single point, 3 runs (10 atoms): from 23 s (16 k-points) to 60 s (3×3×3 k-mesh, spin-polarised) on 4 vCPUs (Intel Xeon), summing to 1.9 min.", "r²SCAN+rVV10 relaxation (10 atoms, 3×3×3 k-mesh, 5 steps): 93 s on 4 vCPUs (Intel Xeon).", "r²SCAN+rVV10 single point with band energies, 3 runs (10 atoms, 3×3×3 k-mesh): from 28 s (bands at 15 k-points) to 31 s (bands at 22 k-points) on 4 vCPUs (Intel Xeon), summing to 88 s.", "r²SCAN+rVV10+SOC single point with band energies (10 atoms, 16 k-points, bands at 7 k-points): 28 s on 16 vCPUs (Intel Xeon).", "Together these used 28 vCPU-minutes."]}}